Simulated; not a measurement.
{"formula": "GaS", "space_group": "R-3m", "property": "point defect", "of": {"defect": "Br on S's site"}, "method": {"name": "r²SCAN+rVV10 supercell at one k-point, searched from several starting structures in PBEsol, corrected for its size, and set against HSE06's band edges", "program": "VASP 6.6.1, with our DFT code for the band edges and the permittivity, and pydefect 0.10.1 for the correction", "known_error": "Twenty donors' levels were 0.15 eV from measured ones on average, but the seven deeper than 0.1 eV were 0.4 off and the worst 1.4; formation energies were 0.5 eV off for Schottky and Frenkel pairs, nearly all in halides, and a like calculation of neutral oxygen vacancies was 0.8 eV off."}, "notes": ["Charges from +1 to −3 were calculated, in a supercell of 48 atoms whose images lie 10.8 Å apart. There, at one mean-value k-point, away from Γ, VASP relaxed 15 defect structures with PBEsol, and then, with r²SCAN+rVV10, the best at each charge that the defect held. A relaxation stops, often at its first step in the second functional, once it is predicted to gain under 4 meV more in the first or 8 meV in the second, and that gain is counted. One that runs out of steps may have up to 50 meV left. The size correction (after Kumagai and Oba) uses a static permittivity of 5.4 to 9.5 by axis.", "The remaining notes are on the crystal's structure and ground state.", "A real form can lie above another if it is made at high pressure or temperature. DFT can also misrank two forms, as r²SCAN puts rutile above anatase, and hcp Co above bcc.", "The gap in r²SCAN+rVV10 is typically 20 to 30% too narrow, by our tests."], "caution": "Some of these results are doubtful; see the notes after them.", "structure": {"cell": {"a": 3.588, "c": 23.256}, "sites": [["Ga", "6c", 0, 0, 0.0523], ["S", "6c", 0, 0, 0.2351]], "relaxed_in": "r²SCAN+rVV10", "starting_structure": "a calculated one from the Materials Project"}, "values": {"host_band_gap_eV": 2.42, "stable_charges": [1, -1], "further_charges_may_be_stable": true, "transition_levels": [{"charges": "+1/-1", "above_valence_band_eV": 1.74, "below_conduction_band_eV": 0.68}], "formation_energy_with_fermi_level_at_valence_band_top_eV": {"+1": -0.13, "0": 1.67, "-1": 3.34, "-2": 5.84, "-3": 8.43}, "formation_energy_with_fermi_level_in_mid_gap_eV": 1.08, "growth_for_these_energies": {"favours_the_defect": "most", "chemical_potentials_from_elements_at_0_K_eV": {"Br": -1.26, "S": -1.54}, "in_equilibrium_with": ["elemental Ga", "solid GaBr₂ from Alexandria"]}, "capture_of_a_carrier": {"charge_before": -1, "captures": "hole", "zero_phonon_line_eV": 1.67, "relaxation_energy_eV": 0.77, "mean_phonon_energy_meV": 19, "huang_rhys_factor": null, "classical_barrier_to_nonradiative_capture_eV": 0.27, "emission_peak_if_radiative_eV": 0.9, "emission_width_at_300_K_eV": 0.48}}, "ground_state": {"method": "r²SCAN+rVV10", "program": "our DFT code", "energy_above_hull_meV_per_atom": 6, "magnetic_order": "none"}, "notes_on_the_results": {"notes": ["Aligned by the mean electrostatic potential, HSE06's valence-band top lies 0.29 eV below r²SCAN+rVV10's, and its conduction-band bottom 0.18 eV above r²SCAN+rVV10's, whose gap is 1.95 eV with the supercell's settings. Unless it is said below, a deep level stays put while those edges move, so its depth changes by that edge's shift.", "The level (+1/−1) takes more than one electron at once, but there the charge 0 lies 0.06 eV higher, so near that a negative U isn't shown.", "At a charge of +1, it has 3 Ga at 2.58 Å, where S had 3 Ga at 2.33 Å. At a charge of −1, it has 2 Ga at 2.42 to 2.81 Å, where S had 3 Ga at 2.33 Å (of which 1 Ga is now 3.04 Å away), and lies 0.9 Å off the site.", "At a charge of −3 it or the atoms near it can rearrange, but the best such structure that was found misses being stable by 0.26 eV where it comes nearest: it has 2 Ga at 2.49 to 2.73 Å and 1 S at 3.03 Å, where S had 3 Ga at 2.33 Å (of which 1 Ga is now 3.41 Å away), and lies 1.2 Å off the site, and one Ga atom has moved 0.9 Å towards the defect's site.", "At a charge of −1 the defect can capture a hole from the valence-band top, which frees 1.67 eV. The atoms then move, by 13.7 amu^½ Å in mass-weighted distance, and give 0.77 eV to phonons, so the emission peaks at 0.90 eV. Of that relaxation, 0.08 eV is the correction for the cell's size, mostly for the ions' polarisation beyond it. The motion and its forces are only those within the cell. By the forces that set off that motion, the phonons' mean energy is 19 meV, and so the Huang–Rhys factor is 41. That makes the band 0.28 eV wide at half its height in the cold, and 0.48 eV at 300 K. The two states' parabolas cross 0.27 eV up, which is the classical barrier to capture without light. Any error in HSE06's gap passes into these energies. This capture is at the level (0/−1), 1.67 eV above the valence-band top and 0.74 eV below the conduction-band bottom. That isn't among the levels above, since the state at a charge of 0 misses being stable by 0.06 eV where it comes nearest. In that state, with one unpaired electron and 35% of the atoms' spin on one Ga, it has 2 Ga at 2.51 Å, where S had 3 Ga at 2.33 Å (of which 1 Ga is now 3.18 Å away), and one Ga atom has moved 0.8 Å away from the defect's site. Stiff modes rule the phonons' mean energy, and far softer ones the atoms' motion, so that Huang–Rhys factor can't be trusted. In our tests in GaN, this method's emission peaks were 0.15 to 0.9 eV too low.", "Br₂ is taken as no richer than at 1000 K and 1 bar, and all else is at 0 K. With the Fermi level less than 0.13 eV above the valence-band top its energy is below zero, so it would form until it had pushed the Fermi level back.", "The size correction reaches 1.8 eV, so the energy at a charge of −3 is less sure. Only the nearest neighbours are listed, so longer bonds may be left out. HSE06 often makes so wide a gap too narrow, by a few tenths of an eV or, in the widest, by over 2 eV, so levels may lie further from one edge or both than is given, and one just inside the true gap may be missed. The edges' error also passes into the formation energies of charged states, and of those with a shallow or localised carrier.", "The remaining notes are on the crystal's structure and ground state.", "The crystal lies 6 meV per atom above another structure of this formula, a measured one (COD 9008966) in space group P6_3/mmc."]}, "run_times": {"this_property": ["Our DFT code, r²SCAN single point, 2 runs (4 atoms): 3 s (100 k-points) and 9 s (512 k-points) on 4 vCPUs (Intel Xeon).", "Our DFT code, r²SCAN single point with band energies, 3 runs (4 atoms): from 3 s (100 k-points, bands at 25 k-points) to 5 s (100 k-points, bands at 94 k-points) on 4 vCPUs, summing to 11 s.", "Our DFT code, HSE06 single point with band energies (4 atoms, 100 k-points, bands at 2 k-points): 8 s on 16 vCPUs (AMD EPYC).", "Our DFT code, r²SCAN DFPT Γ-point phonons, permittivity and Born charges with their ground state (4 atoms, 242 k-points, 512-point k-mesh for the density and further k-points of its own for the field's response): 44 s on 4 vCPUs (Intel Xeon 6975P-C).", "pydefect, finite-size charge corrections, 17 runs: 2 to 4 s each on 4 vCPUs, summing to 47 s.", "Its runs, timed or not, include those on the perfect crystal, and any on an element, but not those behind its hull of competing phases."]}}